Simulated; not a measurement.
{"formula": "Hf4Ru3Cu", "space_group": "Pmmm", "property": "plasma frequency and Fermi velocity", "method": {"name": "r²SCAN", "program": "The DFT code and BoltzTraP2 26.3.1", "known_error": "In our tests on 28 metals, its plasma frequencies missed the measured ones by 13% in the median and were mostly too high, most of all in the magnets Fe and FeSn, at 1.7 and 2.6 times the measured."}, "notes": ["BoltzTraP2 interpolated the bands from 632 irreducible k-points. The sums over the Fermi surface are at 300 K, without spin–orbit coupling. The plasma frequency is Drude's, unscreened. All electrons are taken to have one mean free path λ, which isn't calculated. Correlations that make electrons heavier are left out."], "values": {"plasma_frequency_eV": 4.09, "rms_fermi_velocity_1e5_m_per_s": 4.83, "resistivity_times_mean_free_path_1e-16_ohm_m2": 15.5, "lowest_plasma_frequency_eV": 3.63, "highest_plasma_frequency_eV": 4.39, "resistivity_times_mean_free_path_along_best_axis_1e-16_ohm_m2": 14.0, "resistivity_times_mean_free_path_along_worst_axis_1e-16_ohm_m2": 19.0}, "structure": {"cell": {"a": 3.21, "b": 4.573, "c": 9.183}, "sites": [["Hf", "1a", 0, 0, 0], ["Hf", "1c", 0, 0, 0.5], ["Hf", "2r", 0, 0.5, 0.2497], ["Ru", "1f", 0.5, 0.5, 0], ["Ru", "2s", 0.5, 0, 0.2494], ["Cu", "1h", 0.5, 0.5, 0.5]], "relaxed_in": "r²SCAN", "starting_structure": "a calculated one from the Alexandria database"}, "ground_state": {"method": "r²SCAN", "program": "dft", "energy_above_hull_meV_per_atom": 38, "magnetic_order": "none"}, "notes_on_the_results": {"notes": ["The plasma frequency is 4.39 eV along a, 4.20 along b and 3.63 along c, with a root mean square of 4.09. On their own k-mesh, these sums have 0.46 states per eV and atom at the Fermi level.", "The resistivity times λ is 14.0 × 10⁻¹⁶ Ω m² along b, 14.3 along a and 19.0 along c, with a harmonic mean of 15.5."]}, "run_times": {"this_property": ["r²SCAN single point with band energies (8 atoms, 324 k-points, bands at 112 k-points): 25 s on 4 vCPUs (AMD EPYC).", "r²SCAN single point with band energies, 4 runs (8 atoms, 324 k-points): from 10 s (bands at 249 k-points) to 20 s (bands at 320 k-points) on 16 vCPUs (AMD EPYC), summing to 64 s.", "BoltzTraP2, band interpolation and Boltzmann transport, 3 runs (8 atoms, 6 bands): from 5 s (112 irreducible k-points) to 9 s (632 irreducible k-points) on 4 vCPUs (AMD EPYC), summing to 21 s.", "Together these used 20 vCPU-minutes."]}}